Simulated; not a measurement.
{"fragment": "Sc(MeCp)2", "formula": "ScC12H14", "abbreviations": {"MeCp": "methylcyclopentadienyl, C6H7"}, "face": "Al₃Sc(111)", "about": "Part of a network of reactions for the thermal atomic layer deposition of Al3Sc on itself. The slab was cut from the crystal at rev-vdW-DF2's lattice (a = 4.094 Å), and is 7.3 Å thick, with its lowest 50% of atoms held and Al and Sc outermost. In rev-vdW-DF2 it had the lowest surface energy of 9 endings of 5 low-index faces that aren't polar, each in its smallest cell, at chemical potentials midway between those of the film's equilibria with its two neighbouring solids. In rev-vdW-DF2's tests of this slab with Cl, CO and an adatom, a finer k-mesh than the energies' moved an energy of adsorption by up to 0.03 eV (2.3%), a wider cell (where the site was the same) by 0.04 eV (2.8%), and more held layers by 0.11 eV (7.6%), where the percentages are of those energies' mean size.", "method": "Plane-wave PAW DFT. rev-vdW-DF2 made the structures and vibrations, from starts that learned potentials proposed, and r²SCAN+rVV10, optB88-vdW and RPBE are single points on those structures. optB88-vdW is close kin to rev-vdW-DF2, so their agreement shows little, and RPBE has no dispersion, so it binds large fragments too weakly. A star marks what is adsorbed. Each fragment is alone in its cell on a clean face, where a film that grows is crowded and rough. Energies are electronic, with no zero-point energy unless they say so. The slab is Al84Sc28, with its lowest 56 atoms held, in a cell of 2.03 nm² by 27.5 Å, with a dipole correction. Its k-mesh is 2×2 shifted for structures and 2×2 shifted for energies, which are extrapolated from a Gaussian smearing of 0.2 eV. Each energy had a search for lower electronic states. rev-vdW-DF2's also tested for a magnet, and the other methods have spin only where it found one. Free molecules and solids were relaxed in rev-vdW-DF2 too, in cells and meshes of their own, and each method has one cutoff for them and the slab. Atoms count as bonded within 1.22 times the sum of their covalent radii plus 0.1 Å, and hollows of different stacking aren't told apart. Wavenumbers are with the slab held still, so by the reduced mass the stretch of a bond to one of its atoms is too low, by up to about half where that atom is much the lighter.", "search": "The learned potential PET-MAD relaxed 112 starts, which were made by docking it at random sites. It then tried 96 changes to the lowest. Another learned potential relaxed 144 more starts. DFT relaxed 5 of the proposed structures. Its state came from none of those searches' starts, but from a second search or a saddle's descent.", "known_errors": ["Against 9 binding energies of H, O and small molecules on Ru, Rh and Ir, derived from measurements, the mean absolute error was 0.33 eV (29% of the mean size) in rev-vdW-DF2, 0.49 (43%) in r²SCAN+rVV10, 0.33 (29%) in optB88-vdW and 0.29 (25%) in RPBE. In rev-vdW-DF2, all of them were too strong. RPBE's error is mostly that of NH₃ and two alkanes, which it binds too weakly or not at all. In rev-vdW-DF2, 7 differences between them of over 0.2 eV (0.61 on average) were 25% off, and 100% had the right sign. So rev-vdW-DF2 missed our pass mark (0.2 eV and 25%, with differences under 50% off and 85% right in sign). Trends between faces are barely tested. No measured case had a halogen, a precursor or a large ligand, or was on Mo or a compound.", "In all 26 whole reactions that were checked against tabulated enthalpies (of metal halides, carbonyls and RuO₄), all four methods put the way from the gaseous precursor to the film too far uphill, by a mean 1.6 to 1.9 eV a molecule (47% to 57% of the mean size). Their spread doesn't show this error, and how it's shared among the steps is unknown.", "A random 75 early fragments were searched again, about three times as hard and from another seed. In rev-vdW-DF2 that found a state over 0.1 eV lower (3% of a mean formation energy) in 6 of them, by at most 0.8 eV. The larger ones among them had had about 50 to 65 starts on PET-MAD, where later ones have 112."], "formation_energy_eV": {"reaction": "Sc(solid) + 12 CH4(g) → Sc(MeCp)2* + 17 H2(g)", "rev-vdW-DF2": 8.93, "r²SCAN+rVV10": 10.32, "optB88-vdW": 8.8, "RPBE": 12.3, "range": "3.50 eV, 35% of their mean size (1.52 eV without RPBE)", "signs": "agree"}, "in_rev-vdW-DF2": {"bonded": "Sc to 3 Al and 1 Sc; C to 1 Sc (×5)", "bonds_to_the_slab_Å": {"Sc1–Al(s)": [2.85, 2.87, 2.89], "Sc1–Sc(s)": [3.65], "C6–Sc(s)": [2.6], "C7–Sc(s)": [2.57], "C9–Sc(s)": [2.54], "C11–Sc(s)": [2.51], "C13–Sc(s)": [2.56]}, "own_bonds_Å": {"C2–C6": 1.5, "Sc1–C7": 2.66, "C6–C7": 1.42, "Sc1–C9": 2.7, "C7–C9": 1.43, "C9–C11": 1.42, "C6–C13": 1.42, "C11–C13": 1.42, "Sc1–C19": 2.49, "C15–C19": 1.5, "Sc1–C20": 2.49, "C19–C20": 1.42, "Sc1–C22": 2.47, "C20–C22": 1.42, "Sc1–C24": 2.46, "C22–C24": 1.42, "Sc1–C26": 2.46, "C19–C26": 1.42, "C24–C26": 1.42}, "bader_charge_e": 0.1, "bader_charges_e": {"Sc1": 1.43, "C2": 0.03, "C6": -0.1, "C7": -0.23, "C9": -0.23, "C11": -0.16, "C13": -0.16, "C15": 0.01, "C19": -0.13, "C20": -0.16, "C22": -0.17, "C24": -0.16, "C26": -0.17}, "work_function_eV": {"clean": 4.43, "with_it": 3.86}, "d_band_centre_of_the_bonded_atoms_when_clean_eV": 1.96, "largest_move_of_a_slab_atom_Å": 0.66, "wavenumbers_cm-1": "39 57 60 69 84 90 106 123 149 161 171 178 207 217 250 281 297 321 326 336 363 577 582 600 606 622 624 679 697 770 783 789 821 837 839 846 874 919 934 949 964 1003 1006 1019 1023 1036 1047 1052 1077 1219 1222 1229 1238 1330 1341 1347 1357 1365 1376 1389 1393 1419 1420 1440 1451 1471 1476 2829 2917 2939 2969 2990 2996 3007 3033 3111 3114 3114 3123 3125 3135", "poses_and_their_eV_above_it_on_the_structures_mesh": [["Sc to 3 Al and 1 Sc; C to 1 Sc (×5)", 0.0], ["Sc to 3 Al and 2 Sc; C to 1 Sc (×5)", 0.08], ["Sc to 2 Al and 1 Sc; C to 1 Sc; H to 1 Sc", 0.15], ["Sc to 2 Al and 1 Sc; C to 1 Sc; H to 1 Sc", 0.18], ["Sc to 2 Al and 1 Sc; C to 1 Sc; H to 1 Sc", 0.2]], "structure_Å": "Sc1 0.00 0.00 2.12; C2 4.65 1.62 3.16; H3 5.63 1.72 2.66; H4 4.05 2.51 2.90; H5 4.84 1.64 4.25; C6 3.96 0.35 2.79; C7 2.55 0.13 2.86; H8 1.87 0.93 3.18; C9 2.30 -1.27 2.74; H10 1.37 -1.82 2.89; C11 3.56 -1.92 2.56; H12 3.71 -2.99 2.53; C13 4.57 -0.92 2.61; H14 5.64 -1.11 2.60; C15 -2.47 -2.28 3.21; H16 -1.76 -3.11 3.07; H17 -3.17 -2.58 4.01; H18 -3.10 -2.17 2.31; C19 -1.78 -0.99 3.55; C20 -2.22 0.32 3.20; H21 -3.11 0.55 2.61; C22 -1.33 1.26 3.77; H23 -1.41 2.35 3.68; C24 -0.34 0.55 4.49; H25 0.47 0.98 5.07; C26 -0.61 -0.84 4.35; H27 -0.04 -1.65 4.80; Sc(s) 3.21 -0.56 0.47; Al(s) -1.79 0.41 -0.11; Al(s) 1.11 1.45 -0.10; Al(s) 0.51 -1.63 -0.16"}, "run_times": ["a search for a fragment's poses with the learned potential PET-MAD (139 atoms): 2,010 s on 16 vCPUs (AMD EPYC).", "relaxations with a learned potential, and not DFT (139 atoms): 27 s on one shared H100.", "rev-vdW-DF2 relaxation of a slab, 6 runs (112 to 139 atoms): 53 to 1,094 s each on 16 vCPUs (AMD EPYC, Intel Xeon).", "rev-vdW-DF2 single point on a slab, with a search for lower electronic states, 4 runs (112 to 139 atoms): 47 to 405 s each on 16 vCPUs (AMD EPYC).", "r²SCAN+rVV10 single point on a slab, with a search for lower electronic states, 2 runs (112 to 139 atoms): 153 to 276 s each on 16 vCPUs (AMD EPYC, Intel Xeon).", "optB88-vdW single point on a slab, with a search for lower electronic states, 2 runs (112 to 139 atoms): 37 to 68 s each on 16 vCPUs (AMD EPYC, Intel Xeon).", "RPBE single point on a slab, with a search for lower electronic states, 2 runs (112 to 139 atoms): 35 to 37 s each on 16 vCPUs (AMD EPYC).", "rev-vdW-DF2 force constants of an adsorbate by finite differences in the DFT code, 5 runs (139 atoms): 723 to 2,157 s each on 16 vCPUs (AMD EPYC, Intel Xeon)."]}